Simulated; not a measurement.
{"formula": "ZrRhPdSn", "space_group": "F-43m", "property": "relaxed structure and formation energy", "method": {"name": "r²SCAN", "program": "dft", "known_error": "On alloys and other crystals with few anions or none in our tests, it missed measured formation enthalpies by 0.05 eV per atom and volumes by 1.5% on average. Its competing phases and elements may have used any of our builds. Put on one zero, their energies agreed within 0.13 meV per atom in nine of ten, but about one magnetic run in fifty ended in another state."}, "notes": ["A learned potential took the relaxation's first steps, and DFT finished it. No distortion of lower symmetry was looked for, except any that an order of spins or orbitals brings, so the crystal may be unstable against one.", "The values with spin–orbit coupling rest on a further run, with no atom moved. All the others leave it out.", "The hull is built from a list of measured and predicted phases of these elements, in the same method. Most of those were relaxed by a learned potential and then loosely by DFT, which in a few left the potential's cell as it was.", "In our tests the cohesive energies of 22 transition metals missed by 0.4 eV per atom on average, and a compound carries its elements' errors in proportion.", "The states at the Fermi level are averaged over about 0.1 eV.", "Our list of phases has no other structure of this formula, so none was compared.", "r²SCAN puts grey tin, the reference for Sn, about 0.1 eV per atom too far below white tin, the metal (against the real difference in Mehl et al., arXiv:2010.07168). So a metal's formation energy can be about 0.1 eV too high for each Sn atom, as our fit to measured intermetallics also finds, with a wide scatter. That changes its energy above the hull only where elemental Sn is a competing phase."], "structure": {"cell": {"a": 6.541}, "sites": [["Zr", "4a", 0, 0, 0], ["Rh", "4c", 0.25, 0.25, 0.25], ["Pd", "4d", 0.75, 0.75, 0.75], ["Sn", "4b", 0.5, 0.5, 0.5]], "relaxed_in": "r²SCAN", "before_relaxation": {"source": "a calculated one from the Alexandria database", "space_group": "F-43m", "cell": {"a": 6.588}, "sites": [["Zr", "4a", 0, 0, 0], ["Rh", "4c", 0.25, 0.25, 0.25], ["Pd", "4d", 0.75, 0.75, 0.75], ["Sn", "4b", 0.5, 0.5, 0.5]]}}, "values": {"formation_energy_eV_per_atom": -0.755, "energy_above_hull_meV_per_atom": 68, "cohesive_energy_eV_per_atom": 5.38, "band_gap_eV": 0.0, "states_at_fermi_level_per_eV_per_atom": 0.63, "unenhanced_sommerfeld_coefficient_mJ_per_K2_per_mol_of_atoms": 1.49, "density_g_per_cm3": 9.95, "volume_Å3_per_atom": 17.49, "magnetic_order": "none", "formation_energy_with_spin_orbit_eV_per_atom": -0.751, "band_gap_with_spin_orbit_eV": 0.0, "states_at_fermi_level_with_spin_orbit_per_eV_per_atom": 0.63, "dimensions_of_bonding": 3, "is_polar": false, "nearest_neighbours_Å": {"Rh–Sn": 2.83, "Zr–Pd": 2.83, "Zr–Rh": 2.83}, "neighbours": {"Zr": "4 Rh at 2.83 Å, 4 Pd at 2.83 Å and 6 Sn at 3.27 Å", "Rh": "4 Sn at 2.83 Å, 4 Zr at 2.83 Å and 6 Pd at 3.27 Å", "Pd": "4 Zr at 2.83 Å, 4 Sn at 2.83 Å and 6 Rh at 3.27 Å", "Sn": "4 Rh at 2.83 Å, 4 Pd at 2.83 Å and 6 Zr at 3.27 Å"}, "lowest_mixture_of_other_formulas": [{"formula": "ZrPdSn", "space_group": "F-43m", "share_of_atoms": 0.4, "formation_energy_eV_per_atom": -0.863, "structure_is_from": "the Materials Project"}, {"formula": "Zr2Rh5Sn", "space_group": "Pbam", "share_of_atoms": 0.4, "formation_energy_eV_per_atom": -0.885, "structure_is_from": "Alexandria"}, {"formula": "PdSn", "space_group": "Pnma", "share_of_atoms": 0.133, "formation_energy_eV_per_atom": -0.503, "structure_is_from": "the Materials Project"}, {"formula": "ZrPd3", "space_group": "P6_3/mmc", "share_of_atoms": 0.067, "formation_energy_eV_per_atom": -0.847, "structure_is_from": "the Materials Project"}], "energy_above_that_mixture_meV_per_atom": 68}, "notes_on_the_results": {"notes": ["The formation energy is relative to ω-Zr (lower in r²SCAN than its usual form), fcc Rh, fcc Pd (ferromagnetic in r²SCAN, unlike the real metal; the moments lower that metal by about 10 meV per Pd atom) and grey Sn.", "No lower state came from starting with parallel or opposed spins."]}, "run_times": {"relaxation_and_ground_state": ["The learned potential PET-MAD, first guess at the structure, which DFT may not use (4 atoms): 11 s on 4 vCPUs (AMD EPYC).", "r²SCAN single point, 7 runs: from 6 s (4 atoms, 5×5×5 k-mesh, spin-polarised) to 19 s (8 atoms, 256 k-points, spin-polarised, light settings) on 4 vCPUs (AMD EPYC), summing to 69 s.", "r²SCAN relaxation, 2 runs (4 atoms): 7 s (8×8×8 k-mesh, 4 steps) and 18 s (15×15×15 k-mesh, 3 steps) on 4 vCPUs (AMD EPYC).", "r²SCAN single point with band energies (4 atoms, 9×9×9 k-mesh, bands at 108 k-points): 9 s on 4 vCPUs (AMD EPYC).", "r²SCAN single point with density of states (4 atoms, 2,000 k-points): 25 s on 4 vCPUs (Intel Xeon).", "r²SCAN+SOC single point with density of states (4 atoms, 2,000 k-points): 7 s on 16 vCPUs (AMD EPYC).", "Together these used 11 vCPU-minutes."]}}